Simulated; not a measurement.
{"formula": "Y2CuZn", "space_group": "P4/mmm", "property": "orbital make-up of the electronic states", "method": {"name": "r²SCAN, with Löwdin's projections of the states", "program": "our DFT code", "known_error": "In our tests on 61 crystals, our DFT code and VASP agreed within 0.05 eV on a centre and 1 point on a share nine times in ten, but another choice of orbitals often changes a share by 10 to 60% of itself, and typically moves a centre by 0.1 eV, or by 0.3 for an early metal's d and 0.7 for a metal's p."}, "notes": ["Our DFT code projects the states on free atoms' orbitals, made orthogonal by Löwdin's method, and our own script averages over energy, so counts and shares are approximate.", "A shell's centre is the mean energy of the middle 80% of its filled states, over all its element's atoms, and its marks are the means around their 10% and 90% points. Its count includes its share of the bonds, so a formally empty shell has one too.", "In our tests against measurement (in arXiv:1505.05245 and arXiv:2007.11150), r²SCAN put the d states of Zn and Cd 1.6 to 3.2 eV too high.", "Energies are from the Fermi level, and states are counted down to −12 eV, or −17 for Y 4d and Zn 3d. A shell may have gaps between its marks, so its centre is a mean and needn't be a level. Weight in a distant band can pull a mark far out, and the centre too.", "Densities of states are of both spins, and are converged to about 5%, except beside narrow peaks and in dips. Those at the Fermi level are averaged over about 0.1 eV, so beside a steep edge they take in its tail.", "The rest of the states lies in shells that aren't named, such as most elements' outer s, or in no orbital, as between the atoms. Most metals' empty p shells aren't projected on, so their neighbours' counts and shares take in part of that weight.", "The d shell of Y is wide enough to take in part of the neighbours' states, so its weight in the filled states and at the Fermi level can be too high."], "caution": "The crystal's structure or ground state is in some doubt; see the notes after the results.", "values": {"filled_shells": {"Y 4d": {"electrons_per_atom": 2.4, "centre_eV": -1.91, "lower_mark_eV": -4.4, "upper_mark_eV": -0.3}, "Cu 3d": {"electrons_per_atom": 9.7, "centre_eV": -3.18, "lower_mark_eV": -3.5, "upper_mark_eV": -2.8}, "Zn 3d": {"electrons_per_atom": 9.9, "centre_eV": -7.29, "lower_mark_eV": -7.4, "upper_mark_eV": -7.2}}, "states_at_the_fermi_level_per_eV_per_atom": 0.7, "mean_states_per_eV_per_atom_in_ranges_from_the_fermi_level": {"−1.5 to 0 eV": 0.63, "−0.3 to 0 eV": 0.56, "0 to 0.3 eV": 0.9, "0 to 1.5 eV": 0.69}, "shares_at_the_fermi_level_percent": {"Y 4d": 64, "Cu 3d": 4, "the rest": 32}, "states_at_the_fermi_level_per_eV_per_atom_of_its_element": {"Y 4d": 0.89, "Cu 3d": 0.12, "Zn 3d": 0.012}}, "structure": {"cell": {"a": 3.508, "c": 7.045}, "sites": [["Y", "2g", 0, 0, 0.2422], ["Cu", "1c", 0.5, 0.5, 0], ["Zn", "1d", 0.5, 0.5, 0.5]], "relaxed_in": "r²SCAN", "starting_structure": "a calculated one from the Alexandria database"}, "ground_state": {"method": "r²SCAN", "program": "our DFT code", "energy_above_hull_meV_per_atom": 13, "magnetic_order": "none"}, "notes_on_the_results": {"notes": ["Within 1.5 eV of the Fermi level the density of states, per eV and atom and averaged over about 0.1 eV, is highest (1.10) at +0.30 eV. It stays above half of that from −0.13 to +0.78 eV. Within 1.5 eV of the Fermi level it is lowest (0.13) at +1.00 eV.", "The remaining notes are on the crystal's structure and ground state.", "Learned potentials relaxed some other structures of this formula and put them higher, and DFT didn't calculate them, so one may still be lower."]}, "run_times": {"this_property": ["Our DFT code, r²SCAN single point with density of states (4 atoms, 500 k-points, 3,610-point k-mesh for the density of states): 21 s on 4 vCPUs (AMD EPYC)."]}}